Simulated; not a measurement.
{"formula": "BaAl2O4", "space_group": "P6_322", "property": "phonon-limited carrier mobility", "of": {"carriers": "electrons"}, "method": {"name": "An attempt at the iterated Boltzmann equation with all phonons and electron–phonon matrix elements in PBEsol at the structure given, dipoles and quadrupoles included, on bands that our own script fitted to HSE06's, without spin–orbit coupling", "program": "ABINIT 10.8.3, and our DFT code for HSE06's bands", "known_error": "In our tests it found imaginary phonons in several crystals that exist at 300 K, among them halides of silver and thallium, and cubic perovskites."}, "notes": ["The remaining notes are on the crystal's structure and ground state.", "The gap in r²SCAN is typically 20 to 30% too narrow, by our tests."], "caution": "Some of these results are doubtful; see the notes after them.", "structure": {"cell": {"a": 5.203, "c": 8.894}, "sites": [["Ba", "2b", 0, 0, 0.25], ["Al", "4f", "1/3", "2/3", 0.0541], ["O", "2c", "1/3", "2/3", 0.25], ["O", "6g", 0.6463, 0, 0]], "relaxed_in": "r²SCAN", "starting_structure": "a calculated one from the Materials Project"}, "values": {"drift_mobility_300K_cm2_per_V_s": null}, "ground_state": {"method": "r²SCAN", "program": "our DFT code", "energy_above_hull_meV_per_atom": 0, "magnetic_order": "none"}, "notes_on_the_results": {"notes": ["No value is given, since the crystal has imaginary phonons in PBEsol at this structure, which wasn't relaxed in PBEsol. The crystal may distort, or be held by its atoms' own motion, or PBEsol may be wrong at this structure.", "The run's numbers follow all the same, and may be far off. Its mobility at 300 K came out at 13 cm²/(V s) as a mean over directions, with 7.9 in the basal plane and 22 along c. The imaginary phonons, which reach about 12i meV, are left out of the scattering. Real phonons near zero energy scatter too strongly, since nothing here stiffens them as the atoms' own motion would at 300 K.", "The electrons lie in one valley at Γ.", "Averaged over the electrons at 300 K, their conductivity mass is 0.46 mₑ as a mean over directions and their density-of-states mass 0.45 mₑ. The mobility and that conductivity mass imply that they lose their momentum every 3.3 fs.", "With PBEsol's gap widened by 1.64 eV to HSE06's, the electronic permittivity is 2.8 as a mean over directions. The highest phonon has 122 meV.", "With a third as many wavevectors for the carriers, the mobility is 6% higher."]}, "run_times": {"this_property": ["ABINIT, PBEsol search for band valleys with its ground state (14 atoms): 11 min on 32 vCPUs (Intel Xeon).", "ABINIT, PBEsol DFPT electron–phonon coupling with its ground state and iterative Boltzmann mobilities, completed despite an imaginary phonon (14 atoms, 3×3×3 q-mesh, k-meshes up to 50×50×22 near the band edge): 3.0 h on 60 vCPUs (AMD EPYC)."]}}